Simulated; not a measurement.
{"formula": "Si2ON2", "space_group": "Cmc2_1", "property": "relaxed structure and ground state", "method": {"name": "revPBE", "program": "dft", "in_general": "The crystal is relaxed with density functional theory in a plane-wave PAW code, using revPBE, a GGA functional, with spin. DFT starts from a learned potential's guess (PET-MAD or PET-OMat) where that lies near the starting structure, and from the starting structure too where the guess goes far. A few collinear magnetic orders are tried wherever a moment survives, and the relaxation keeps the starting symmetry unless such an order lowers it. All this is at 0 K, for perfectly ordered crystals, without zero-point energy, spin–orbit coupling, a Hubbard U or long-range dispersion forces."}, "structure": {"cell": {"a": 9.001, "b": 5.573, "c": 4.919}, "sites": [["Si", "8b", 0.1771, 0.1501, 0], ["O", "4a", 0, 0.2087, 0.0489], ["N", "8b", 0.2198, 0.1234, 0.6561]], "relaxed_in": "revPBE", "starting_structure": "a measured one from the Crystallography Open Database", "before_relaxation": {"space_group": "Cmc2_1", "cell": {"a": 8.872, "b": 5.492, "c": 4.849}, "sites": [["Si", "8b", 0.1768, 0.1511, 0], ["O", "4a", 0, 0.2127, 0.0515], ["N", "8b", 0.219, 0.1229, 0.6548]]}}, "values": {"volume_Å3_per_atom": 12.34, "density_g_per_cm3": 2.7, "formation_energy_eV_per_atom": -1.464, "band_gap_eV": 4.93, "least_direct_gap_eV": 4.93, "magnetic_order": "none"}, "measured": ["Measured at an unlisted temperature: a = 8.872 Å, b = 5.492 Å and c = 4.849 Å (Sjöberg et al., Acta Crystallographica C, 1991; COD 2000185). The relaxed volume is 4.4% larger. In the measured cell, the relaxed fractional coordinates put every atom within 0.03 Å of its measured place."], "notes_on_the_results": {"notes": ["Relaxed Si₂ON₂: space group Cmc2_1, 10 atoms in the primitive cell, 12.34 Å³ per atom, 2.70 g/cm³", "Neighbours: Si has 1 O at 1.64 Å and 3 N (2 at 1.74 and 1 at 1.75 Å) [SiON₃ tetrahedron]. O has 2 Si at 1.64 Å (151° apart). N has 3 Si (2 at 1.74 and 1 at 1.75 Å). The shortest Si–Si distance is 2.97 Å.", "Formation energy: −1.464 eV per atom, from Si (space group Fd-3m), O₂ molecules and N₂ molecules.", "Magnetism: no moments survive from a start with parallel spins.", "Band gap (revPBE): 4.93 eV, direct, at Γ."]}, "run_times": {"this_calculation": ["revPBE single point, 2 runs (10 atoms): 6 s (72 k-points, spin-polarised) and 9 s (300 k-points) on 4 vCPUs (AMD EPYC).", "revPBE relaxation (10 atoms, 72 k-points, 8 steps): 8 s on 4 vCPUs (AMD EPYC).", "revPBE single point with band energies, 2 runs (10 atoms, 72 k-points): 5 s (bands at 4 k-points) and 12 s (bands at 100 k-points) on 4 vCPUs (AMD EPYC).", "Together these used 2.7 vCPU-minutes."]}}